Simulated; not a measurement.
{"formula": "Bi2O3", "space_group": "P1", "property": "band gap", "method": {"name": "HSE06, without phonons or spin–orbit coupling, but for the values that name the coupling", "program": "dft", "known_error": "In our tests on 56 compounds of Tl, Pb or Bi, HSE06 without spin–orbit coupling missed the measured gap by 0.5 eV on average, and was usually too wide."}, "notes": ["HSE06's band edges were sought on its k-mesh, at points where the ground state's bands lie at or near their edges, and where its own levels pointed to a narrower gap. So a place that symmetry doesn't fix is usually taken from those bands, and is only rough.", "The change that spin–orbit coupling makes to the gap is from HSE06 made self-consistent with it.", "In our tests on 16 gaps under 4 eV, HSE06 with the coupling was 0.2 eV narrower than measured on average, and it can be 1 eV narrower in an ionic crystal.", "Coordinates of k are in the reciprocal axes of the conventional cell."], "values": {"band_gap_eV": 2.64, "gap_type": "indirect, but nearly direct", "valence_top_at": "zone-boundary point k = (0.5, 0, 0)", "conduction_bottom_at": "near k = (0.37, −0.09, 0.11)", "least_direct_gap_eV": 2.66, "least_direct_gap_at": "near k = (0.41, −0.06, 0.09)", "band_gap_with_spin_orbit_eV": 2.33, "least_direct_gap_with_spin_orbit_eV": 2.35}, "measured": ["Measured on Bi2O3 (phase not stated): band gap 2.8 eV (300 K, direct).", "Measured on Bi2O3 (β, tetragonal, P-421c): band gap 2.58 eV.", "Measured on Bi2O3 (P21/c): band gap 2.8 eV (approximate).", "Measured on Bi2O3 (α, monoclinic, P21/c): band gap 2.85 eV."], "structure": {"cell": {"a": 7.165, "b": 7.525, "c": 7.551, "alpha": 65.29, "beta": 89.68, "gamma": 71.59}, "sites": [["Bi", "1a", 0, 0, 0], ["Bi", "1a", -0.0019, 0.0253, 0.4974], ["Bi", "1a", 0.0115, 0.4973, 0.0149], ["Bi", "1a", 0.4852, 0.071, 0.212], ["Bi", "1a", 0.4893, 0.5371, 0.2527], ["Bi", "1a", 0.508, 0.9629, 0.7913], ["Bi", "1a", 0.5071, 0.5053, 0.7487], ["Bi", "1a", 0.9965, 0.5371, 0.5259], ["O", "1a", 0.0101, 0.8626, 0.3144], ["O", "1a", 0.1405, 0.1905, 0.2673], ["O", "1a", 0.315, 0.8305, 0.6729], ["O", "1a", 0.3257, 0.4241, 0.593], ["O", "1a", 0.3335, 0.9748, 0.0143], ["O", "1a", 0.3386, 0.3949, 0.0014], ["O", "1a", 0.6512, 0.6066, 0.4304], ["O", "1a", 0.6522, 0.6433, 0.0012], ["O", "1a", 0.6726, 0.0823, 0.9727], ["O", "1a", 0.6757, 0.227, 0.3258], ["O", "1a", 0.9298, 0.7175, 0.6805], ["O", "1a", 0.9528, 0.3237, 0.8712]], "relaxed_in": "r²SCAN", "starting_structure": "a calculated one from the Alexandria database"}, "ground_state": {"method": "r²SCAN", "program": "dft", "energy_above_hull_meV_per_atom": 51, "band_gap_eV": 2.1, "band_gap_with_spin_orbit_eV": 1.79, "magnetic_order": "none"}, "notes_on_the_results": {"notes": ["At their nearest, the two edges' k-points lie 0.17 Å⁻¹ apart.", "The remaining notes are on the crystal's structure and ground state.", "The crystal lies 51 meV per atom above another structure of this formula, a measured one (COD 1526458) in space group P2_1/c."]}, "run_times": {"this_property": ["HSE06 single point with band energies, 2 runs (20 atoms): 29 s (12 k-points, bands at 5 k-points) and 97 s (36 k-points, bands at 8 k-points) on 16 vCPUs (Intel Xeon).", "HSE06+SOC single point with band energies (20 atoms, 12 k-points, bands at 5 k-points): 5.2 min on 32 vCPUs (Intel Xeon).", "Together these used 3.3 vCPU-hours."]}}